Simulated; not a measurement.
{"formula": "Tb2FeSi2", "space_group": "C2/m", "property": "magnetic moments under pressure", "method": {"name": "r²SCAN, from cells of slightly less and more volume with the shape and atoms relaxed, at 0 K", "program": "our DFT code", "known_error": "In our tests of r²SCAN on three strongly magnetic metals, the net moment's fall with pressure was within 12% of the measured one in two of them, but three times too small in YFe₂, and in 29 crystals whose d ln m/d ln V was 1 or more, another meta-GGA found no magnetic order in half, and typically differed by a factor of two in the rest; none of those tests used our PAW files with 4f in the core."}, "notes": ["The remaining notes are on the crystal's structure and ground state.", "Tb is calculated as trivalent, with its 4f electrons held in the core, so their moment and levels are left out. Its PAW file is pslibrary's, regenerated with an added f projector that was set by agreement with VASP.", "r²SCAN puts the magnetic metals Cr, Fe and Co too low in energy beside many of their compounds, so one that has been made can seem unstable, most of all where that element is among its competing phases.", "r²SCAN can give a metal moments that are too large, or that the real one lacks, and can choose the wrong order."], "caution": "The crystal's structure or ground state is in some doubt; see the notes after the results.", "structure": {"cell": {"a": 10.576, "b": 4.18, "c": 10.085, "beta": 118.67}, "sites": [["Tb", "4i", -0.0013, 0, 0.1728], ["Tb", "4i", 0.1889, 0, 0.6077], ["Fe", "4i", 0.2743, 0, 0.1316], ["Si", "4i", 0.3498, 0, 0.936], ["Si", "4i", 0.4948, 0, 0.6207]], "relaxed_in": "r²SCAN", "starting_structure": "a measured one from the Crystallography Open Database"}, "values": {"log_moment_slope_with_log_volume": 0.97, "hydrostatic_bulk_modulus_GPa": 91.8}, "ground_state": {"method": "r²SCAN", "program": "our DFT code", "energy_above_hull_meV_per_atom": 28, "magnetic_order_without_4f_moments": "antiferromagnetic"}, "notes_on_the_results": {"notes": ["With 2% less and more volume (steps of 0.02 in ln V), and the shape and atoms relaxed, in the same magnetic order, the pressure changes by +1.91 and −1.76 GPa, which is a bulk modulus of 91.8 GPa. Each 1% of volume changes a by 0.41%, b by 0.27% and c by 0.30%, and the angles too.", "The integral of the spin density's size, which is 0.66 μB per atom, changes by −2.04% when squeezed and by +1.86% when stretched, so d ln m/d ln V is 0.97.", "The remaining notes are on the crystal's structure and ground state.", "In its magnetic order, a distortion shifts atoms by up to 0.03 Å, which is averaged out in the structure that is given."]}, "run_times": {"this_property": ["Our DFT code, r²SCAN relaxation in a fixed cell, 9 runs (20 atoms, 270 k-points, spin-polarised): from 2.4 min (3 steps) to 4.9 min (4 steps) on 16 vCPUs (AMD EPYC), summing to 30 min."]}}